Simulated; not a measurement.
{"material": "amorphous Nb₀.₈Hf₀.₂O₂.₄ on 4H-SiC", "family": "amorphous insulators on GaN and silicon carbide", "design": {"channel": "4H-SiC", "host": "Nb", "guest": "Hf", "share": 0.2, "nitrogen": 0}, "what": "one periodic stack of amorphous Nb₀.₈Hf₀.₂O₂.₄ and 4H-SiC(0001), with two interfaces", "formula": "Hf5Nb20C120H24O72Si120", "method": "Quenched from the melt with the learned potential PET-MAD, and partly relaxed in r²SCAN with the channel's inner planes held. The barriers use this stack's line-up, HSE06 edges for the channel, and dielectric-dependent PBE0 edges for the vibrating glass. The channel is two mirrored halves, whose backs are capped with hydrogen and face each other across a gap.", "check_against_measurements": {"summary": "Barriers for holes were compared with 18 photoemission values from three groups, mostly of simple oxides on GaN. A change of insulator within one group's values was 0.63 eV off, against 1.03 eV for predicting no change, but among the metal oxides alone it was hardly better than predicting no change. Barriers for electrons failed the same check (1.6 eV off, no better than no change), and oxynitrides, the interface's own dipole and the other properties are unchecked.", "properties": {"barrier for holes": {"bar": "missed, with an error in a change of 0.63 eV, where 0.5 was allowed and predicting no change gives 1.03", "least_change_taken_as_resolved": "0.65 eV"}}, "failed": {"barrier for electrons": "an error in a change of 1.63 eV, against a bar of 0.50 and 1.60 for predicting no change"}}, "known_limit": "Against 12 measured cases on GaN and SiC, ten of this method's conduction edges were within about 0.8 eV, as often high as low. MgO's was about 3 eV too low, and that of an oxide of Al and Ti 1.5 eV too high. So a change in the barrier for electrons between insulators was no better than predicting none.", "caveats": ["By our own rule, a cell is partly crystallised if its cations' strongest Bragg peak is over half a perfect crystal's. Glassy ones have 0.15 to 0.4 of it, and some lie between.", "The hybrid's gaps of these glasses can miss those of real films by about 2 eV either way. Silica's is 9.9 eV against a measured 8.9 (Afanas'ev and Stesmans, 2000), and MgO's barriers on GaN are 2.3 eV for holes and 0.1 for electrons, against a measured 1.2 and 2.8 (Supardan and colleagues, 2019)."], "quench_ps": 13.8, "partly_crystallised": false, "strongest_bragg_peak_of_the_cations": 0.49, "barriers_ev": {"electrons": -0.043, "holes": 2.045}, "r2scan_gap_at_one_k_point_ev": 2.188, "largest_force_left_ev_angstrom": 0.143, "structure_from_learned_potential": {"lattice_angstrom": [[9.228, 5.328, 0.0], [-9.228, 5.328, 0.0], [0.0, 0.0, 44.08]], "sites_fractional": [["Si", 0.9988, 0.5051, 0.6215], ["Si", 0.167, 0.8361, 0.6211], ["Si", 0.0016, 0.0036, 0.6213], ["Si", 0.1693, 0.3389, 0.6229], ["Si", 0.3353, 0.6716, 0.6219], ["Si", 0.3306, 0.1662, 0.6226], ["Si", 0.5052, 0.5086, 0.6229], ["Si", 0.6663, 0.8359, 0.6212], ["Si", 0.4974, 0.0009, 0.621], ["Si", 0.6678, 0.3347, 0.6227], ["Si", 0.8341, 0.6694, 0.6207], ["Si", 0.8311, 0.1692, 0.6223], ["C", 0.1678, 0.6697, 0.6076], ["C", 0.332, 0.0022, 0.607], ["C", 0.1674, 0.1712, 0.6078], ["C", 0.3357, 0.5045, 0.6083], ["C", 0.5003, 0.8362, 0.6068], ["C", 0.4993, 0.3358, 0.6097], ["C", 0.6691, 0.671, 0.6068], ["C", 0.8344, 0.0032, 0.6082], ["C", 0.6644, 0.1674, 0.6074], ["C", 0.8318, 0.5015, 0.6068], ["C", 0.0013, 0.8367, 0.6071], ["C", 0.0008, 0.3371, 0.6086], ["Si", 0.1669, 0.6671, 0.5647], ["Si", 0.333, 0.0004, 0.5645], ["Si", 0.1669, 0.1677, 0.5649], ["Si", 0.3337, 0.5008, 0.5651], ["Si", 0.4999, 0.8337, 0.5644], ["Si", 0.4998, 0.3338, 0.5656], ["Si", 0.6669, 0.6671, 0.5645], ["Si", 0.8335, 0.0006, 0.5649], ["Si", 0.6662, 0.1668, 0.5648], ["Si", 0.8327, 0.4999, 0.5645], ["Si", 0.0003, 0.8339, 0.5644], ["Si", 0.0002, 0.334, 0.5652], ["C", 0.1667, 0.5, 0.5504], ["C", 0.3333, 0.8333, 0.5504], ["C", 0.1667, 1.0, 0.5504], ["C", 0.3333, 0.3333, 0.5504], ["C", 0.5, 0.6667, 0.5504], ["C", 0.5, 0.1667, 0.5504], ["C", 0.6667, 0.5, 0.5504], ["C", 0.8333, 0.8333, 0.5504], ["C", 0.6667, 1.0, 0.5504], ["C", 0.8333, 0.3333, 0.5504], ["C", 0.0, 0.6667, 0.5504], ["C", 0.0, 0.1667, 0.5504], ["Si", 0.1667, 0.5, 0.5075], ["Si", 0.3333, 0.8333, 0.5075], ["Si", 0.1667, 1.0, 0.5075], ["Si", 0.3333, 0.3333, 0.5075], ["Si", 0.5, 0.6667, 0.5075], ["Si", 0.5, 0.1667, 0.5075], ["Si", 0.6667, 0.5, 0.5075], ["Si", 0.8333, 0.8333, 0.5075], ["Si", 0.6667, 1.0, 0.5075], ["Si", 0.8333, 0.3333, 0.5075], ["Si", 0.0, 0.6667, 0.5075], ["Si", 0.0, 0.1667, 0.5075], ["C", 0.1667, 0.6667, 0.4931], ["C", 0.3333, 0.0, 0.4931], ["C", 0.1667, 0.1667, 0.4931], ["C", 0.3333, 0.5, 0.4931], ["C", 0.5, 0.8333, 0.4931], ["C", 0.5, 0.3333, 0.4931], ["C", 0.6667, 0.6667, 0.4931], ["C", 0.8333, 0.0, 0.4931], ["C", 0.6667, 0.1667, 0.4931], ["C", 0.8333, 0.5, 0.4931], ["C", 0.0, 0.8333, 0.4931], ["C", 0.0, 0.3333, 0.4931], ["Si", 0.1667, 0.6667, 0.4503], ["Si", 0.3333, 0.0, 0.4503], ["Si", 0.1667, 0.1667, 0.4503], ["Si", 0.3333, 0.5, 0.4503], ["Si", 0.5, 0.8333, 0.4503], ["Si", 0.5, 0.3333, 0.4503], ["Si", 0.6667, 0.6667, 0.4503], ["Si", 0.8333, 0.0, 0.4503], ["Si", 0.6667, 0.1667, 0.4503], ["Si", 0.8333, 0.5, 0.4503], ["Si", 0.0, 0.8333, 0.4503], ["Si", 0.0, 0.3333, 0.4503], ["C", 1.0, 0.5, 0.4362], ["C", 0.1667, 0.8333, 0.4362], ["C", 0.0, 0.0, 0.4362], ["C", 0.1667, 0.3333, 0.4362], ["C", 0.3333, 0.6667, 0.4362], ["C", 0.3333, 0.1667, 0.4362], ["C", 0.5, 0.5, 0.4362], ["C", 0.6667, 0.8333, 0.4362], ["C", 0.5, 1.0, 0.4362], ["C", 0.6667, 0.3333, 0.4362], ["C", 0.8333, 0.6667, 0.4362], ["C", 0.8333, 0.1667, 0.4362], ["Si", 1.0, 0.5, 0.3932], ["Si", 0.1667, 0.8333, 0.3932], ["Si", 0.0, 0.0, 0.3932], ["Si", 0.1667, 0.3333, 0.3932], ["Si", 0.3333, 0.6667, 0.3932], ["Si", 0.3333, 0.1667, 0.3932], ["Si", 0.5, 0.5, 0.3932], ["Si", 0.6667, 0.8333, 0.3932], ["Si", 0.5, 1.0, 0.3932], ["Si", 0.6667, 0.3333, 0.3932], ["Si", 0.8333, 0.6667, 0.3932], ["Si", 0.8333, 0.1667, 0.3932], ["C", 0.1667, 0.6667, 0.3789], ["C", 0.3333, 0.0, 0.3789], ["C", 0.1667, 0.1667, 0.3789], ["C", 0.3333, 0.5, 0.3789], ["C", 0.5, 0.8333, 0.3789], ["C", 0.5, 0.3333, 0.3789], ["C", 0.6667, 0.6667, 0.3789], ["C", 0.8333, 0.0, 0.3789], ["C", 0.6667, 0.1667, 0.3789], ["C", 0.8333, 0.5, 0.3789], ["C", 0.0, 0.8333, 0.3789], ["C", 0.0, 0.3333, 0.3789], ["H", 0.1667, 0.6667, 0.3546], ["H", 0.3333, 0.0, 0.3546], ["H", 0.1667, 0.1667, 0.3546], ["H", 0.3333, 0.5, 0.3546], ["H", 0.5, 0.8333, 0.3546], ["H", 0.5, 0.3333, 0.3546], ["H", 0.6667, 0.6667, 0.3546], ["H", 0.8333, 0.0, 0.3546], ["H", 0.6667, 0.1667, 0.3546], ["H", 0.8333, 0.5, 0.3546], ["H", 0.0, 0.8333, 0.3546], ["H", 0.0, 0.3333, 0.3546], ["Si", 0.0022, 0.5022, 0.9998], ["Si", 0.1717, 0.8368, 0.9988], ["Si", 0.9992, 0.0002, 0.9996], ["Si", 0.1682, 0.3382, 0.9992], ["Si", 0.3364, 0.6721, 0.0008], ["Si", 0.3305, 0.1689, 0.9984], ["Si", 0.5008, 0.5026, 0.0003], ["Si", 0.6657, 0.8369, 0.0025], ["Si", 0.5012, 0.0027, 0.9999], ["Si", 0.6671, 0.3361, 0.9999], ["Si", 0.8322, 0.67, 0.9991], ["Si", 0.8338, 0.1732, 0.9998], ["C", 0.1676, 0.6695, 0.0141], ["C", 0.3344, 0.0045, 0.0135], ["C", 0.1653, 0.1685, 0.0131], ["C", 0.3347, 0.5036, 0.0143], ["C", 0.5004, 0.8372, 0.0152], ["C", 0.4986, 0.3334, 0.0135], ["C", 0.6674, 0.6697, 0.0149], ["C", 0.8348, 0.0048, 0.0141], ["C", 0.6663, 0.1696, 0.0141], ["C", 0.8343, 0.5036, 0.0135], ["C", 0.002, 0.8344, 0.013], ["C", 0.0015, 0.3362, 0.0144], ["Si", 0.1665, 0.6671, 0.057], ["Si", 0.3334, 0.0011, 0.0567], ["Si", 0.1664, 0.1669, 0.0566], ["Si", 0.3335, 0.5006, 0.057], ["Si", 0.4998, 0.8339, 0.0576], ["Si", 0.4994, 0.3327, 0.0568], ["Si", 0.6668, 0.6669, 0.0574], ["Si", 0.8341, 0.0014, 0.0571], ["Si", 0.6664, 0.1672, 0.057], ["Si", 0.8336, 0.5008, 0.0568], ["Si", 0.0005, 0.8332, 0.0566], ["Si", 0.0004, 0.3338, 0.057], ["C", 0.1667, 0.5, 0.0713], ["C", 0.3333, 0.8333, 0.0713], ["C", 0.1667, 1.0, 0.0713], ["C", 0.3333, 0.3333, 0.0713], ["C", 0.5, 0.6667, 0.0713], ["C", 0.5, 0.1667, 0.0713], ["C", 0.6667, 0.5, 0.0713], ["C", 0.8333, 0.8333, 0.0713], ["C", 0.6667, 1.0, 0.0713], ["C", 0.8333, 0.3333, 0.0713], ["C", 0.0, 0.6667, 0.0713], ["C", 0.0, 0.1667, 0.0713], ["Si", 0.1667, 0.5, 0.1142], ["Si", 0.3333, 0.8333, 0.1142], ["Si", 0.1667, 1.0, 0.1142], ["Si", 0.3333, 0.3333, 0.1142], ["Si", 0.5, 0.6667, 0.1142], ["Si", 0.5, 0.1667, 0.1142], ["Si", 0.6667, 0.5, 0.1142], ["Si", 0.8333, 0.8333, 0.1142], ["Si", 0.6667, 1.0, 0.1142], ["Si", 0.8333, 0.3333, 0.1142], ["Si", 0.0, 0.6667, 0.1142], ["Si", 0.0, 0.1667, 0.1142], ["C", 0.1667, 0.6667, 0.1285], ["C", 0.3333, 0.0, 0.1285], ["C", 0.1667, 0.1667, 0.1285], ["C", 0.3333, 0.5, 0.1285], ["C", 0.5, 0.8333, 0.1285], ["C", 0.5, 0.3333, 0.1285], ["C", 0.6667, 0.6667, 0.1285], ["C", 0.8333, 0.0, 0.1285], ["C", 0.6667, 0.1667, 0.1285], ["C", 0.8333, 0.5, 0.1285], ["C", 0.0, 0.8333, 0.1285], ["C", 0.0, 0.3333, 0.1285], ["Si", 0.1667, 0.6667, 0.1714], ["Si", 0.3333, 0.0, 0.1714], ["Si", 0.1667, 0.1667, 0.1714], ["Si", 0.3333, 0.5, 0.1714], ["Si", 0.5, 0.8333, 0.1714], ["Si", 0.5, 0.3333, 0.1714], ["Si", 0.6667, 0.6667, 0.1714], ["Si", 0.8333, 0.0, 0.1714], ["Si", 0.6667, 0.1667, 0.1714], ["Si", 0.8333, 0.5, 0.1714], ["Si", 0.0, 0.8333, 0.1714], ["Si", 0.0, 0.3333, 0.1714], ["C", 1.0, 0.5, 0.1855], ["C", 0.1667, 0.8333, 0.1855], ["C", 0.0, 0.0, 0.1855], ["C", 0.1667, 0.3333, 0.1855], ["C", 0.3333, 0.6667, 0.1855], ["C", 0.3333, 0.1667, 0.1855], ["C", 0.5, 0.5, 0.1855], ["C", 0.6667, 0.8333, 0.1855], ["C", 0.5, 1.0, 0.1855], ["C", 0.6667, 0.3333, 0.1855], ["C", 0.8333, 0.6667, 0.1855], ["C", 0.8333, 0.1667, 0.1855], ["Si", 1.0, 0.5, 0.2285], ["Si", 0.1667, 0.8333, 0.2285], ["Si", 0.0, 0.0, 0.2285], ["Si", 0.1667, 0.3333, 0.2285], ["Si", 0.3333, 0.6667, 0.2285], ["Si", 0.3333, 0.1667, 0.2285], ["Si", 0.5, 0.5, 0.2285], ["Si", 0.6667, 0.8333, 0.2285], ["Si", 0.5, 1.0, 0.2285], ["Si", 0.6667, 0.3333, 0.2285], ["Si", 0.8333, 0.6667, 0.2285], ["Si", 0.8333, 0.1667, 0.2285], ["C", 0.1667, 0.6667, 0.2428], ["C", 0.3333, 0.0, 0.2428], ["C", 0.1667, 0.1667, 0.2428], ["C", 0.3333, 0.5, 0.2428], ["C", 0.5, 0.8333, 0.2428], ["C", 0.5, 0.3333, 0.2428], ["C", 0.6667, 0.6667, 0.2428], ["C", 0.8333, 0.0, 0.2428], ["C", 0.6667, 0.1667, 0.2428], ["C", 0.8333, 0.5, 0.2428], ["C", 0.0, 0.8333, 0.2428], ["C", 0.0, 0.3333, 0.2428], ["H", 0.1667, 0.6667, 0.2671], ["H", 0.3333, 0.0, 0.2671], ["H", 0.1667, 0.1667, 0.2671], ["H", 0.3333, 0.5, 0.2671], ["H", 0.5, 0.8333, 0.2671], ["H", 0.5, 0.3333, 0.2671], ["H", 0.6667, 0.6667, 0.2671], ["H", 0.8333, 0.0, 0.2671], ["H", 0.6667, 0.1667, 0.2671], ["H", 0.8333, 0.5, 0.2671], ["H", 0.0, 0.8333, 0.2671], ["H", 0.0, 0.3333, 0.2671], ["Nb", 0.3815, 0.7047, 0.802], ["O", 0.9913, 0.5205, 0.6582], ["O", 0.901, 0.1489, 0.8588], ["O", 0.94, 0.6952, 0.8256], ["O", 0.5261, 0.5408, 0.6592], ["O", 0.3112, 0.9802, 0.7134], ["O", 0.9927, 0.3354, 0.7023], ["O", 0.506, 0.1412, 0.7681], ["O", 0.3745, 0.5238, 0.7051], ["O", 0.5468, 0.5332, 0.8555], ["Nb", 0.6951, 0.0103, 0.8797], ["Nb", 0.5667, 0.1223, 0.8117], ["O", 0.3367, 0.0158, 0.909], ["O", 0.1909, 0.9833, 0.7751], ["O", 0.0161, 0.222, 0.8037], ["Nb", 0.5406, 0.6871, 0.6888], ["O", 0.1842, 0.5937, 0.7958], ["Nb", 0.1779, 0.3641, 0.704], ["O", 0.848, 0.6734, 0.6577], ["O", 0.8782, 0.0877, 0.7452], ["O", 0.1406, 0.3868, 0.8566], ["O", 0.8285, 0.1942, 0.9631], ["O", 0.4248, 0.5399, 0.8003], ["Nb", 0.9705, 0.6559, 0.6875], ["O", 0.8353, 0.9983, 0.9117], ["Nb", 0.7208, 0.8919, 0.756], ["O", 0.4045, 0.9174, 0.8019], ["O", 0.6003, 0.0605, 0.8502], ["O", 0.8268, 0.8364, 0.7786], ["O", 0.8509, 0.4976, 0.7095], ["O", 0.6806, 0.3499, 0.9623], ["Nb", 0.3418, 0.9712, 0.7599], ["O", 0.9814, 0.9787, 0.9622], ["Nb", 0.315, 0.1758, 0.9169], ["O", 0.1782, 0.4585, 0.7429], ["Hf", 0.8684, 0.5092, 0.8031], ["O", 0.1973, 0.8447, 0.9617], ["O", 0.0, 0.6739, 0.7702], ["O", 0.0272, 0.4083, 0.9109], ["O", 0.4705, 0.9823, 0.6581], ["O", 0.1672, 0.8347, 0.6591], ["Nb", 0.7987, 0.2965, 0.6891], ["O", 0.8083, 0.4797, 0.9148], ["O", 0.536, 0.777, 0.772], ["O", 0.6827, 0.7665, 0.7196], ["O", 0.169, 0.1814, 0.7119], ["Hf", 0.0007, 0.85, 0.7978], ["O", 0.6874, 0.6929, 0.9116], ["Nb", 0.8827, 0.2117, 0.7774], ["O", 0.3142, 0.1682, 0.9606], ["O", 0.3699, 0.5339, 0.9071], ["O", 0.6697, 0.8458, 0.9648], ["O", 0.151, 0.6752, 0.7081], ["Nb", 0.1144, 0.1877, 0.8441], ["Nb", 0.3465, 0.8676, 0.9329], ["Nb", 0.9616, 0.3461, 0.8693], ["O", 0.0197, 0.8438, 0.7061], ["O", 0.6945, 0.8593, 0.861], ["O", 0.4085, 0.7098, 0.8435], ["O", 0.0179, 0.0061, 0.6587], ["O", 0.5107, 0.5001, 0.9638], ["Hf", 0.2196, 0.5182, 0.9337], ["O", 0.307, 0.1394, 0.6595], ["O", 0.3392, 0.6851, 0.9636], ["O", 0.0056, 0.4942, 0.9625], ["O", 0.5027, 0.2401, 0.8257], ["Nb", 0.1537, 0.0255, 0.6886], ["O", 0.4835, 0.8273, 0.7074], ["Hf", 0.6499, 0.5058, 0.9327], ["Hf", 0.5125, 0.6792, 0.8788], ["O", 0.8187, 0.1723, 0.6586], ["Nb", 0.1183, 0.5931, 0.752], ["O", 0.1807, 0.3465, 0.66], ["O", 0.7603, 0.2733, 0.8044], ["O", 0.0421, 0.0013, 0.83], ["O", 0.4885, 0.332, 0.909], ["Nb", 0.8419, 0.3447, 0.9347], ["Nb", 0.3467, 0.847, 0.6877], ["O", 0.6784, 0.3288, 0.6593], ["O", 0.527, 0.8749, 0.9035], ["Nb", 0.8097, 0.8611, 0.9381], ["O", 0.9143, 0.4519, 0.8449], ["O", 0.7735, 0.2186, 0.9], ["O", 0.2899, 0.2774, 0.8261], ["O", 0.9362, 0.414, 0.7668], ["O", 0.6737, 0.491, 0.7988], ["O", 0.6545, 0.828, 0.6579], ["O", 0.3452, 0.6886, 0.6594], ["O", 0.4948, 0.9903, 0.963], ["O", 0.1837, 0.1702, 0.8876], ["O", 0.3023, 0.7756, 0.7548], ["O", 0.8155, 0.6753, 0.9617], ["O", 0.6857, 0.1776, 0.7162], ["O", 0.2324, 0.7009, 0.9126], ["O", 0.179, 0.3546, 0.9625], ["Nb", 0.4984, 0.4352, 0.8197], ["O", 0.7016, 0.0352, 0.7859]]}, "structure_after_r2scan": {"lattice_angstrom": [[9.228, 5.328, 0.0], [-9.228, 5.328, 0.0], [0.0, 0.0, 44.08]], "sites_fractional": [["Si", 0.9985, 0.5025, 0.6211], ["Si", 0.167, 0.8337, 0.6207], ["Si", 0.0021, 0.0006, 0.6216], ["Si", 0.1676, 0.3354, 0.6229], ["Si", 0.3351, 0.6681, 0.6212], ["Si", 0.3312, 0.1635, 0.6226], ["Si", 0.5048, 0.5046, 0.6222], ["Si", 0.6663, 0.8336, 0.621], ["Si", 0.4972, 0.9978, 0.621], ["Si", 0.6682, 0.3327, 0.6228], ["Si", 0.8341, 0.6668, 0.6204], ["Si", 0.8339, 0.1688, 0.6226], ["C", 0.1678, 0.6675, 0.6074], ["C", 0.3327, 0.0002, 0.607], ["C", 0.1675, 0.1687, 0.6081], ["C", 0.3349, 0.5008, 0.6083], ["C", 0.5005, 0.8339, 0.6067], ["C", 0.4998, 0.3331, 0.6096], ["C", 0.669, 0.6688, 0.6068], ["C", 0.835, 0.0016, 0.6087], ["C", 0.6655, 0.1652, 0.608], ["C", 0.8314, 0.4992, 0.6067], ["C", 0.0012, 0.8344, 0.6071], ["C", 0.0012, 0.3354, 0.6082], ["Si", 0.1669, 0.6668, 0.5645], ["Si", 0.3331, 0.0001, 0.5644], ["Si", 0.1669, 0.1672, 0.565], ["Si", 0.3334, 0.4999, 0.565], ["Si", 0.5, 0.8334, 0.5643], ["Si", 0.4999, 0.3331, 0.5655], ["Si", 0.667, 0.6669, 0.5644], ["Si", 0.8337, 0.0004, 0.565], ["Si", 0.6664, 0.1664, 0.565], ["Si", 0.8325, 0.4994, 0.5644], ["Si", 0.0003, 0.8336, 0.5644], ["Si", 0.0003, 0.3337, 0.5651], ["C", 0.1667, 0.5, 0.5504], ["C", 0.3333, 0.8333, 0.5504], ["C", 0.1667, 1.0, 0.5504], ["C", 0.3333, 0.3333, 0.5504], ["C", 0.5, 0.6667, 0.5504], ["C", 0.5, 0.1667, 0.5504], ["C", 0.6667, 0.5, 0.5504], ["C", 0.8333, 0.8333, 0.5504], ["C", 0.6667, 1.0, 0.5504], ["C", 0.8333, 0.3333, 0.5504], ["C", 0.0, 0.6667, 0.5504], ["C", 0.0, 0.1667, 0.5504], ["Si", 0.1667, 0.5, 0.5075], ["Si", 0.3333, 0.8333, 0.5075], ["Si", 0.1667, 1.0, 0.5075], ["Si", 0.3333, 0.3333, 0.5075], ["Si", 0.5, 0.6667, 0.5075], ["Si", 0.5, 0.1667, 0.5075], ["Si", 0.6667, 0.5, 0.5075], ["Si", 0.8333, 0.8333, 0.5075], ["Si", 0.6667, 1.0, 0.5075], ["Si", 0.8333, 0.3333, 0.5075], ["Si", 0.0, 0.6667, 0.5075], ["Si", 0.0, 0.1667, 0.5075], ["C", 0.1667, 0.6667, 0.4931], ["C", 0.3333, 0.0, 0.4931], ["C", 0.1667, 0.1667, 0.4931], ["C", 0.3333, 0.5, 0.4931], ["C", 0.5, 0.8333, 0.4931], ["C", 0.5, 0.3333, 0.4931], ["C", 0.6667, 0.6667, 0.4931], ["C", 0.8333, 0.0, 0.4931], ["C", 0.6667, 0.1667, 0.4931], ["C", 0.8333, 0.5, 0.4931], ["C", 0.0, 0.8333, 0.4931], ["C", 0.0, 0.3333, 0.4931], ["Si", 0.1667, 0.6667, 0.4503], ["Si", 0.3333, 0.0, 0.4503], ["Si", 0.1667, 0.1667, 0.4503], ["Si", 0.3333, 0.5, 0.4503], ["Si", 0.5, 0.8333, 0.4503], ["Si", 0.5, 0.3333, 0.4503], ["Si", 0.6667, 0.6667, 0.4503], ["Si", 0.8333, 0.0, 0.4503], ["Si", 0.6667, 0.1667, 0.4503], ["Si", 0.8333, 0.5, 0.4503], ["Si", 0.0, 0.8333, 0.4503], ["Si", 0.0, 0.3333, 0.4503], ["C", 1.0, 0.5, 0.4362], ["C", 0.1667, 0.8333, 0.4362], ["C", 0.0, 0.0, 0.4362], ["C", 0.1667, 0.3333, 0.4362], ["C", 0.3333, 0.6667, 0.4362], ["C", 0.3333, 0.1667, 0.4362], ["C", 0.5, 0.5, 0.4362], ["C", 0.6667, 0.8333, 0.4362], ["C", 0.5, 1.0, 0.4362], ["C", 0.6667, 0.3333, 0.4362], ["C", 0.8333, 0.6667, 0.4362], ["C", 0.8333, 0.1667, 0.4362], ["Si", 1.0, 0.5, 0.3932], ["Si", 0.1667, 0.8333, 0.3932], ["Si", 0.0, 0.0, 0.3932], ["Si", 0.1667, 0.3333, 0.3932], ["Si", 0.3333, 0.6667, 0.3932], ["Si", 0.3333, 0.1667, 0.3932], ["Si", 0.5, 0.5, 0.3932], ["Si", 0.6667, 0.8333, 0.3932], ["Si", 0.5, 1.0, 0.3932], ["Si", 0.6667, 0.3333, 0.3932], ["Si", 0.8333, 0.6667, 0.3932], ["Si", 0.8333, 0.1667, 0.3932], ["C", 0.1667, 0.6667, 0.3789], ["C", 0.3333, 0.0, 0.3789], ["C", 0.1667, 0.1667, 0.3789], ["C", 0.3333, 0.5, 0.3789], ["C", 0.5, 0.8333, 0.3789], ["C", 0.5, 0.3333, 0.3789], ["C", 0.6667, 0.6667, 0.3789], ["C", 0.8333, 0.0, 0.3789], ["C", 0.6667, 0.1667, 0.3789], ["C", 0.8333, 0.5, 0.3789], ["C", 0.0, 0.8333, 0.3789], ["C", 0.0, 0.3333, 0.3789], ["H", 0.1667, 0.6667, 0.3546], ["H", 0.3333, 0.0, 0.3546], ["H", 0.1667, 0.1667, 0.3546], ["H", 0.3333, 0.5, 0.3546], ["H", 0.5, 0.8333, 0.3546], ["H", 0.5, 0.3333, 0.3546], ["H", 0.6667, 0.6667, 0.3546], ["H", 0.8333, 0.0, 0.3546], ["H", 0.6667, 0.1667, 0.3546], ["H", 0.8333, 0.5, 0.3546], ["H", 0.0, 0.8333, 0.3546], ["H", 0.0, 0.3333, 0.3546], ["Si", 0.0001, 0.4974, 0.9995], ["Si", 0.1695, 0.833, 0.9992], ["Si", 0.9961, 0.9948, 0.9994], ["Si", 0.1667, 0.3343, 0.9991], ["Si", 0.3346, 0.6677, 0.0007], ["Si", 0.3285, 0.1641, 0.9991], ["Si", 0.4992, 0.498, 0.0003], ["Si", 0.6637, 0.832, 0.0023], ["Si", 0.4988, 0.9987, 0.0004], ["Si", 0.6658, 0.3309, 0.0004], ["Si", 0.8305, 0.6645, 0.9995], ["Si", 0.8316, 0.1679, 0.0002], ["C", 0.1658, 0.6652, 0.0138], ["C", 0.3324, 0.0006, 0.0141], ["C", 0.1628, 0.1645, 0.0129], ["C", 0.3336, 0.5, 0.0141], ["C", 0.4989, 0.8331, 0.0151], ["C", 0.4975, 0.3296, 0.0137], ["C", 0.6659, 0.6657, 0.0148], ["C", 0.8326, 0.0003, 0.0139], ["C", 0.6648, 0.1652, 0.0145], ["C", 0.8331, 0.4993, 0.0136], ["C", 0.0001, 0.8304, 0.0131], ["C", 1.0, 0.3323, 0.0143], ["Si", 0.1661, 0.6661, 0.0568], ["Si", 0.3331, 0.0004, 0.0569], ["Si", 0.1656, 0.1661, 0.0565], ["Si", 0.3333, 0.5001, 0.0569], ["Si", 0.4996, 0.8331, 0.0576], ["Si", 0.4992, 0.332, 0.0568], ["Si", 0.6665, 0.6662, 0.0573], ["Si", 0.8336, 0.0006, 0.057], ["Si", 0.666, 0.1664, 0.0572], ["Si", 0.8336, 0.5002, 0.0568], ["Si", 0.0002, 0.8326, 0.0566], ["Si", 0.0002, 0.3332, 0.0569], ["C", 0.1667, 0.5, 0.0713], ["C", 0.3333, 0.8333, 0.0713], ["C", 0.1667, 1.0, 0.0713], ["C", 0.3333, 0.3333, 0.0713], ["C", 0.5, 0.6667, 0.0713], ["C", 0.5, 0.1667, 0.0713], ["C", 0.6667, 0.5, 0.0713], ["C", 0.8333, 0.8333, 0.0713], ["C", 0.6667, 1.0, 0.0713], ["C", 0.8333, 0.3333, 0.0713], ["C", 0.0, 0.6667, 0.0713], ["C", 0.0, 0.1667, 0.0713], ["Si", 0.1667, 0.5, 0.1142], ["Si", 0.3333, 0.8333, 0.1142], ["Si", 0.1667, 1.0, 0.1142], ["Si", 0.3333, 0.3333, 0.1142], ["Si", 0.5, 0.6667, 0.1142], ["Si", 0.5, 0.1667, 0.1142], ["Si", 0.6667, 0.5, 0.1142], ["Si", 0.8333, 0.8333, 0.1142], ["Si", 0.6667, 1.0, 0.1142], ["Si", 0.8333, 0.3333, 0.1142], ["Si", 0.0, 0.6667, 0.1142], ["Si", 0.0, 0.1667, 0.1142], ["C", 0.1667, 0.6667, 0.1285], ["C", 0.3333, 0.0, 0.1285], ["C", 0.1667, 0.1667, 0.1285], ["C", 0.3333, 0.5, 0.1285], ["C", 0.5, 0.8333, 0.1285], ["C", 0.5, 0.3333, 0.1285], ["C", 0.6667, 0.6667, 0.1285], ["C", 0.8333, 0.0, 0.1285], ["C", 0.6667, 0.1667, 0.1285], ["C", 0.8333, 0.5, 0.1285], ["C", 0.0, 0.8333, 0.1285], ["C", 0.0, 0.3333, 0.1285], ["Si", 0.1667, 0.6667, 0.1714], ["Si", 0.3333, 0.0, 0.1714], ["Si", 0.1667, 0.1667, 0.1714], ["Si", 0.3333, 0.5, 0.1714], ["Si", 0.5, 0.8333, 0.1714], ["Si", 0.5, 0.3333, 0.1714], ["Si", 0.6667, 0.6667, 0.1714], ["Si", 0.8333, 0.0, 0.1714], ["Si", 0.6667, 0.1667, 0.1714], ["Si", 0.8333, 0.5, 0.1714], ["Si", 0.0, 0.8333, 0.1714], ["Si", 0.0, 0.3333, 0.1714], ["C", 1.0, 0.5, 0.1855], ["C", 0.1667, 0.8333, 0.1855], ["C", 0.0, 0.0, 0.1855], ["C", 0.1667, 0.3333, 0.1855], ["C", 0.3333, 0.6667, 0.1855], ["C", 0.3333, 0.1667, 0.1855], ["C", 0.5, 0.5, 0.1855], ["C", 0.6667, 0.8333, 0.1855], ["C", 0.5, 1.0, 0.1855], ["C", 0.6667, 0.3333, 0.1855], ["C", 0.8333, 0.6667, 0.1855], ["C", 0.8333, 0.1667, 0.1855], ["Si", 1.0, 0.5, 0.2285], ["Si", 0.1667, 0.8333, 0.2285], ["Si", 0.0, 0.0, 0.2285], ["Si", 0.1667, 0.3333, 0.2285], ["Si", 0.3333, 0.6667, 0.2285], ["Si", 0.3333, 0.1667, 0.2285], ["Si", 0.5, 0.5, 0.2285], ["Si", 0.6667, 0.8333, 0.2285], ["Si", 0.5, 1.0, 0.2285], ["Si", 0.6667, 0.3333, 0.2285], ["Si", 0.8333, 0.6667, 0.2285], ["Si", 0.8333, 0.1667, 0.2285], ["C", 0.1667, 0.6667, 0.2428], ["C", 0.3333, 0.0, 0.2428], ["C", 0.1667, 0.1667, 0.2428], ["C", 0.3333, 0.5, 0.2428], ["C", 0.5, 0.8333, 0.2428], ["C", 0.5, 0.3333, 0.2428], ["C", 0.6667, 0.6667, 0.2428], ["C", 0.8333, 0.0, 0.2428], ["C", 0.6667, 0.1667, 0.2428], ["C", 0.8333, 0.5, 0.2428], ["C", 0.0, 0.8333, 0.2428], ["C", 0.0, 0.3333, 0.2428], ["H", 0.1667, 0.6667, 0.2671], ["H", 0.3333, 0.0, 0.2671], ["H", 0.1667, 0.1667, 0.2671], ["H", 0.3333, 0.5, 0.2671], ["H", 0.5, 0.8333, 0.2671], ["H", 0.5, 0.3333, 0.2671], ["H", 0.6667, 0.6667, 0.2671], ["H", 0.8333, 0.0, 0.2671], ["H", 0.6667, 0.1667, 0.2671], ["H", 0.8333, 0.5, 0.2671], ["H", 0.0, 0.8333, 0.2671], ["H", 0.0, 0.3333, 0.2671], ["Nb", 0.3527, 0.6418, 0.7987], ["O", 0.9887, 0.5145, 0.6578], ["O", 0.8874, 0.1123, 0.859], ["O", 0.9241, 0.6468, 0.8247], ["O", 0.5255, 0.5318, 0.6588], ["O", 0.3053, 0.9586, 0.7132], ["O", 0.009, 0.369, 0.7067], ["O", 0.4972, 0.0754, 0.7652], ["O", 0.3682, 0.5117, 0.7039], ["O", 0.5367, 0.479, 0.8523], ["Nb", 0.6781, 0.9831, 0.8826], ["Nb", 0.5521, 0.0641, 0.8103], ["O", 0.331, 0.0051, 0.91], ["O", 0.1819, 0.9367, 0.7771], ["O", 0.0025, 0.1741, 0.8028], ["Nb", 0.5388, 0.6771, 0.6873], ["O", 0.156, 0.5401, 0.795], ["Nb", 0.1806, 0.3545, 0.7043], ["O", 0.8465, 0.6686, 0.6576], ["O", 0.8557, 0.041, 0.7443], ["O", 0.1315, 0.3452, 0.8561], ["O", 0.8264, 0.1845, 0.9633], ["O", 0.4045, 0.4766, 0.7969], ["Nb", 0.9714, 0.6538, 0.6868], ["O", 0.8257, 0.9705, 0.911], ["Nb", 0.7039, 0.8442, 0.7568], ["O", 0.3894, 0.8605, 0.8011], ["O", 0.5879, 0.0285, 0.8506], ["O", 0.8125, 0.7871, 0.7781], ["O", 0.8567, 0.4989, 0.7108], ["O", 0.6789, 0.3392, 0.9627], ["Nb", 0.3235, 0.9147, 0.7595], ["O", 0.9727, 0.9673, 0.9622], ["Nb", 0.304, 0.1593, 0.9181], ["O", 0.1899, 0.432, 0.7456], ["Hf", 0.86, 0.463, 0.8017], ["O", 0.1917, 0.8375, 0.9623], ["O", 0.9905, 0.6275, 0.7688], ["O", 0.0244, 0.3908, 0.9104], ["O", 0.471, 0.9755, 0.6581], ["O", 0.1665, 0.8317, 0.6589], ["Nb", 0.8042, 0.2999, 0.6885], ["O", 0.7983, 0.4572, 0.9139], ["O", 0.5161, 0.7212, 0.7695], ["O", 0.6748, 0.7328, 0.718], ["O", 0.1678, 0.1688, 0.7118], ["Hf", 0.9876, 0.8057, 0.7983], ["O", 0.6782, 0.6672, 0.9111], ["Nb", 0.8679, 0.1639, 0.7773], ["O", 0.3105, 0.159, 0.9613], ["O", 0.3632, 0.5227, 0.9054], ["O", 0.6656, 0.8327, 0.9645], ["O", 0.15, 0.664, 0.7055], ["Nb", 0.0976, 0.1407, 0.8455], ["Nb", 0.343, 0.8573, 0.934], ["Nb", 0.955, 0.31, 0.8693], ["O", 0.0194, 0.836, 0.7062], ["O", 0.6683, 0.8248, 0.8634], ["O", 0.3959, 0.6519, 0.8396], ["O", 0.019, 0.9998, 0.659], ["O", 0.5079, 0.4924, 0.9639], ["Hf", 0.2171, 0.5117, 0.9329], ["O", 0.3102, 0.1367, 0.6597], ["O", 0.3375, 0.6784, 0.9633], ["O", 0.0007, 0.4858, 0.962], ["O", 0.4791, 0.1808, 0.8198], ["Nb", 0.1573, 0.017, 0.688], ["O", 0.4812, 0.8162, 0.7081], ["Hf", 0.643, 0.4856, 0.9334], ["Hf", 0.5087, 0.6257, 0.8738], ["O", 0.8333, 0.1788, 0.6594], ["Nb", 0.0882, 0.537, 0.746], ["O", 0.1701, 0.3366, 0.6604], ["O", 0.745, 0.2237, 0.8026], ["O", 0.024, 0.9532, 0.831], ["O", 0.4757, 0.3186, 0.9096], ["Nb", 0.8415, 0.3318, 0.9347], ["Nb", 0.3462, 0.8345, 0.6867], ["O", 0.6788, 0.3259, 0.6596], ["O", 0.5187, 0.8826, 0.9082], ["Nb", 0.8029, 0.8378, 0.9385], ["O", 0.9016, 0.4055, 0.8435], ["O", 0.7708, 0.1955, 0.9007], ["O", 0.2736, 0.2251, 0.828], ["O", 0.9214, 0.3638, 0.7649], ["O", 0.6618, 0.4388, 0.7972], ["O", 0.6537, 0.823, 0.658], ["O", 0.3446, 0.6802, 0.6587], ["O", 0.4901, 0.9861, 0.9637], ["O", 0.1635, 0.135, 0.8887], ["O", 0.2768, 0.7182, 0.7541], ["O", 0.8125, 0.6626, 0.9618], ["O", 0.6953, 0.1782, 0.7153], ["O", 0.2244, 0.6913, 0.9133], ["O", 0.1773, 0.3511, 0.9624], ["Nb", 0.4815, 0.3777, 0.8162], ["O", 0.6894, 0.98, 0.7878]]}, "definitions": "The barrier for holes is the channel's valence edge less the insulator's, and that for electrons is the insulator's conduction edge less the channel's. By our own rule, the glass's valence edge passes over one filled level for every 20 anions, which in oxides usually puts it 0.2 to 0.7 eV under the highest, and with nitrogen can put it further. Its conduction edge passes over up to as many empty levels that are spread over fewer than ten atoms.", "run_times": ["r²SCAN and HSE06 on the channel's crystal (8 atoms): 8 s on 16 vCPUs (Intel Xeon).", "melt, quench and vibrations of the glass with PET-MAD, 6 runs (102 atoms): 2,470 to 2,648 s each on 4 vCPUs (AMD EPYC).", "r²SCAN relaxation of the glass in the DFT code, 6 runs (102 atoms): 309 to 752 s each on 16 vCPUs (AMD EPYC, Intel Xeon).", "levels of the glass in the DFT code, once with HSE06 and twice with dielectric-dependent PBE0, 6 runs (102 atoms): 361 to 757 s each on 16 vCPUs (AMD EPYC, Intel Xeon).", "melt and quench of the insulator on the channel with PET-MAD, 10 runs (265 atoms): 871 to 1,780 s each on 16 vCPUs (AMD EPYC, Intel Xeon).", "r²SCAN relaxation of the stack in the DFT code, 10 runs (361 atoms): 284 to 570 s each on 16 vCPUs (Intel Xeon)."]}